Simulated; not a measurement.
{"formula": "BaMnIrO6", "space_group": "P312", "property": "electric field gradients and quadrupole couplings", "method": {"name": "r²SCAN+U (U = 1.7 eV on Mn)", "program": "dft", "known_error": "These runs use the DFT code's usual PAW data, as the ground state did."}, "notes": ["The gradients are for atoms at rest. Vzz is the tensor's principal value of largest size. A coupling is the size of eQVzz/h, for the isotope's tabulated quadrupole moment Q (Stone, IAEA, INDC(NDS)-0833, 2021).", "Spin–orbit coupling is left out, which can move the gradients at and beside Ir. In our tests it moved some heavy elements' by next to nothing, and Bi's in Bi₂Se₃ by over half.", "The gradients are those of the magnetic state, whose order, uneven filling of the orbitals or slight distortion can give a site a gradient or an asymmetry that the structure's symmetry forbids. Where it makes a site's atoms differ, the largest is given. An NQR line leaves out the hyperfine field of that order, which would split it.", "The gradient at Ir depends on how its open d shell is filled, which spin–orbit coupling, left out here, can change. In our tests on four salts of Fe with nearly degenerate d orbitals, the splittings were mostly 1.6 to 3 times too large.", "The remaining notes are on the crystal's structure and ground state.", "The magnetic orders were compared without spin–orbit coupling, which is strong on Ir, and can change which is lowest.", "r²SCAN+U can choose the wrong magnetic order, or give one to a crystal that really has none."], "caution": "Some of these results are doubtful; see the notes after them.", "structure": {"cell": {"a": 5.111, "c": 5.752}, "sites": [["Ba", "1a", 0, 0, 0], ["Mn", "1d", "1/3", "2/3", 0.5], ["Ir", "1f", "2/3", "1/3", 0.5], ["O", "6l", 0.0043, 0.384, 0.6838]], "relaxed_in": "r²SCAN+U (U = 1.7 eV on Mn)", "starting_structure": "a calculated one from the Alexandria database"}, "values": {"sites": {"Ba": {"Vzz_1e21_V_per_m2": -13.4, "asymmetry": 0.0, "isotope": "137Ba", "quadrupole_coupling_size_MHz": 76.6, "highest_NQR_line_MHz": 38.3}, "Mn": {"Vzz_1e21_V_per_m2": 1.39, "asymmetry": 0.0, "isotope": "55Mn", "quadrupole_coupling_size_MHz": 11.1, "highest_NQR_line_MHz": 3.33}, "Ir": {"Vzz_1e21_V_per_m2": 9.71, "asymmetry": 0.0, "Vzz_axis": "along c", "isotope": "191Ir", "quadrupole_coupling_size_MHz": 192, "highest_NQR_line_MHz": 95.8}, "O": {"Vzz_1e21_V_per_m2": 5.58, "asymmetry": 0.88, "isotope": "17O", "quadrupole_coupling_size_MHz": 3.45, "highest_NQR_line_MHz": 0.931}}}, "ground_state": {"method": "r²SCAN+U", "program": "dft", "energy_above_hull_meV_per_atom": 0, "magnetic_order": "antiferromagnetic"}, "notes_on_the_results": {"notes": ["By Löwdin's projections in the DFT code, Ir's d orbitals hold 6.56 electrons, and dxy + dx²−y² − (dxz + dyz)/2 − dz² is +0.03, with z along the axis of Vzz. These counts move charge from anions to cations, so they compare only between sites with like neighbours, and to about 0.03 electron. A positive imbalance makes Vzz more positive, but uneven p orbitals, which aren't counted, often outweigh it.", "The gradient at Ir is less sure than the known error says.", "Where the asymmetry is near 1, Vzz's sign and axis say little.", "The remaining notes are on the crystal's structure and ground state.", "The crystal has moments on Ir, which has no U, and in our tests on such compounds the gap in r²SCAN+U was typically a third of HSE06's."]}, "run_times": {"this_property": ["r²SCAN+U single point with electric field gradients (18 atoms, 256 k-points, spin-polarised): 63 s on 4 vCPUs (Intel Xeon).", "r²SCAN+U single point (18 atoms, 256 k-points, spin-polarised): 21 s on 16 vCPUs (AMD EPYC).", "Together these used 9.8 vCPU-minutes."]}}